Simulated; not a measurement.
{"formula": "Ti3Cu2O", "space_group": "P4_132", "property": "electric field gradients and quadrupole couplings", "method": {"name": "r²SCAN", "program": "dft", "known_error": "In our tests on 74 crystals, none a known magnet or with a U, 83 quadrupole couplings lay typically 10% from the measured ones, but small ones can be far off, and in four salts with nearly degenerate d orbitals Fe's Mössbauer splittings were mostly 1.6 to 3 times too large."}, "notes": ["The gradients are for atoms at rest. Vzz is the tensor's principal value of largest size. A coupling is the size of eQVzz/h, for the isotope's tabulated quadrupole moment Q (Stone, IAEA, INDC(NDS)-0833, 2021).", "The remaining notes are on the crystal's structure and ground state.", "r²SCAN binds monovalent Cu in oxides too weakly against divalent Cu and the metal, by about 0.1 eV for each Cu atom in our test against measurement. So it makes Cu₂O unstable against CuO and Cu, though the real one is stable."], "caution": "Some of these results are doubtful; see the notes after them.", "values": {"sites": {"Ti": {"Vzz_1e21_V_per_m2": 3.12, "asymmetry": 0.78, "isotope": "49Ti", "quadrupole_coupling_size_MHz": 18.7, "highest_NQR_line_MHz": 3.74}, "Cu": {"Vzz_1e21_V_per_m2": -0.94, "asymmetry": 0.4, "isotope": "63Cu", "quadrupole_coupling_size_MHz": 4.99, "highest_NQR_line_MHz": 2.56}, "O": {"Vzz_1e21_V_per_m2": 1.41, "asymmetry": 0.01, "isotope": "17O", "quadrupole_coupling_size_MHz": 0.871, "highest_NQR_line_MHz": 0.261}}}, "structure": {"cell": {"a": 6.704}, "sites": [["Ti", "12d", 0.125, 0.2056, 0.4556], ["Cu", "8c", 0.0709, 0.0709, 0.0709], ["O", "4a", 0.375, 0.375, 0.375]], "relaxed_in": "r²SCAN", "starting_structure": "a calculated one from the Alexandria database"}, "ground_state": {"method": "r²SCAN", "program": "dft", "energy_above_hull_meV_per_atom": 38, "magnetic_order": "antiferromagnetic", "kind_of_order_is_decided_in_this_method": false}, "notes_on_the_results": {"notes": ["By Löwdin's projections, Cu's d orbitals hold 9.66 electrons, and dxy + dx²−y² − (dxz + dyz)/2 − dz² is +0.02, with z along the axis of Vzz. These counts move charge from anions to cations, so they compare only between sites with like neighbours, and to about 0.03 electron. A positive imbalance makes Vzz more positive, but uneven p orbitals, which aren't counted, often outweigh it.", "At Ti and O, a coarser mesh of k-points may change the gradient by up to a quarter, or by 0.04 × 10²¹ V/m² where it is small.", "The gradients are those of the magnetic state, whose order, uneven filling of the orbitals or slight distortion can give a site a gradient or an asymmetry that the structure's symmetry forbids. Where it makes a site's atoms differ, the largest is given. Vzz runs from −0.94 to −0.82 at Cu and from +3.03 to +3.12 at Ti. An NQR line leaves out the hyperfine field of that order, which would split it.", "The remaining notes are on the crystal's structure and ground state.", "The magnetic order is undecided, since the lowest states are too close to rank with confidence. DFT often gives a metal weak moments that the real one lacks, so this one's may not be real.", "In its magnetic order, a distortion shifts atoms by up to 0.01 Å, which is averaged out in the structure that is given."]}, "run_times": {"this_property": ["r²SCAN single point with electric field gradients, 2 runs (48 atoms, spin-polarised): 7.9 min (90 k-points) and 16 min (160 k-points) on 16 vCPUs (AMD EPYC).", "r²SCAN single point (48 atoms, 250 k-points, spin-polarised): 84 min on 16 vCPUs (AMD EPYC).", "Together these used 29 vCPU-hours."]}}